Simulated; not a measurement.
{"formula": "La4Ga2O9", "space_group": "P2_1/c", "property": "vacancy", "of": {"defect": "La vacancy", "site": ["La", "4e", 0.1665, 0.6233, 0.5734], "charge": 0}, "method": {"name": "r²SCAN supercell, relaxed in a fixed cell", "program": "dft", "known_error": "In 25 pure metals the vacancy's energy was 0.3 eV from the measured one on average and up to 1.1 eV off, and five vacancies other than O's in compounds with a gap were 0.2 to 1.1 eV too low; no alloy or metallic compound was checked, and of magnetic compounds only two oxides, whose O vacancies were 0.3 and 0.9 eV too high."}, "notes": ["It is in a supercell of 120 atoms that repeats every 11.7 Å.", "In the compound the chemical potential of La is at most its element's, and wherever it is lower, the vacancy costs less by as much.", "Only the neutral defect was calculated, though in a crystal with a gap a charged one may cost less.", "An element's sites are numbered in the order in which the structure lists them.", "The remaining notes are on the crystal's structure and ground state.", "The gap in r²SCAN is typically 20 to 30% too narrow, by our tests."], "caution": "Some of these results are doubtful; see the notes after them.", "values": {"formation_energy_with_its_atom_put_in_its_element_eV": 12.57, "the_same_with_no_atom_moved_eV": 15.52, "element_as": "double hcp La (space group P6_3/mmc)", "change_of_net_moment_muB": 1.0}, "structure": {"cell": {"a": 7.985, "b": 11.212, "c": 11.615, "beta": 109.49}, "sites": [["La", "4e", 0.0222, 0.0982, 0.2867], ["La", "4e", 0.1665, 0.6233, 0.5734], ["La", "4e", 0.336, 0.1242, 0.915], ["La", "4e", 0.4745, 0.5847, 0.1915], ["Ga", "4e", 0.1537, 0.1894, 0.6185], ["Ga", "4e", 0.2787, 0.6922, 0.8704], ["O", "4e", 0.0707, 0.0094, 0.8992], ["O", "4e", 0.0659, 0.7479, 0.883], ["O", "4e", 0.1369, 0.2281, 0.4626], ["O", "4e", 0.2039, 0.037, 0.6776], ["O", "4e", 0.2675, 0.7194, 0.2333], ["O", "4e", 0.2769, 0.5365, 0.8237], ["O", "4e", 0.285, 0.2182, 0.2487], ["O", "4e", 0.4246, 0.0017, 0.105], ["O", "4e", 0.4234, 0.7329, 0.0222]], "relaxed_in": "r²SCAN", "starting_structure": "a measured one from the Crystallography Open Database"}, "ground_state": {"method": "r²SCAN", "program": "dft", "energy_above_hull_meV_per_atom": 0, "magnetic_order": "none"}, "notes_on_the_results": {"notes": ["Of the sites that DFT relaxed, the cheapest is La2.", "Relaxing moves the nearest atoms: 7 O by between 0.70 Å inwards and 0.51 Å outwards. The distances that shorten by 0.4 Å or more, to under 3.6 Å, are 1 O–O from 2.93 to 1.33 Å, 1 La–O from 4.07 to 3.57 Å and 1 O–O from 4.10 to 3.55 Å.", "The crystal's gap in r²SCAN is 4.34 eV, and the vacancy leaves 1.0 electrons in it, about 0.4 eV above the valence band, and 1.0 empty states in it, about 1.5 eV above the valence band. Further filled levels lie up to about 0.1 eV above the valence band.", "Many real oxides, nitrides and halides trap a hole on one or two anions beside a cation's vacancy, and a functional without exact exchange tends to spread it. So such a vacancy's empty levels may lie much deeper in the gap, and nothing here shows that it is a shallow acceptor.", "A learned potential (PET-OMat) gave DFT its first guesses. It also pushed the atoms around this vacancy to look for other minima, and found seven low ones, of which DFT took the six lowest. One of those led DFT to the form that counts. Such a search can miss a still lower one. 12 further starting structures for DFT, on three of the sites, had a new bond between two of the vacancy's anions. Those gave no clearly lower form. Also relaxed: La2 from another pushed guess, 0.13 eV higher (its largest move is O's 1.75 Å, its shortest new contact is O–O at 1.33 Å and its highest filled level lies about 0.3 eV above the valence band); La2 from another pushed guess, 0.51 eV higher (its largest move is O's 1.75 Å and its shortest new contact is O–O at 1.33 Å); La3 from a pushed guess, 0.74 eV higher (its largest move is O's 1.60 Å, its shortest new contact is O–O at 1.33 Å and its highest filled level lies about 0.3 eV above the valence band); La1 from a pushed guess, 0.77 eV higher; La3 from another pushed guess, 0.81 eV higher; La1 from another pushed guess, 0.99 eV higher; La3 from another pushed guess, 1.10 eV higher; La2 from another pushed guess, 1.16 eV higher; La2 from another pushed guess, 1.19 eV higher; La3 from another pushed guess, 1.32 eV higher; La2 from its first guess, 1.71 eV higher; La3 from a starting structure with bonded anions, 1.96 eV higher; and 9 more."]}, "run_times": {"this_property": ["The learned potential PET-OMat, relaxations of a supercell with a vacancy (119 atoms, 4 defect positions): 7.2 min on 16 vCPUs (Intel Xeon).", "r²SCAN relaxation in a fixed cell, 67 runs (5 k-points): from 96 s (119 atoms, 10 steps) to 8.7 min (119 atoms, spin-polarised, 19 steps) on 16 vCPUs, summing to 4.7 h.", "r²SCAN single point, 80 runs: from 16 s (60 atoms, 10 k-points) to 5.0 min (119 atoms, 5 k-points, spin-polarised) on 16 vCPUs, summing to 2.9 h.", "Together these used 123 vCPU-hours.", "Its runs, timed or not, include those on the perfect crystal, but not any shared ones behind its element's energy."]}}